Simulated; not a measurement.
{"formula": "Ni2VSe4", "space_group": "P-42m", "property": "orbital make-up of the electronic states", "method": {"name": "r²SCAN+rVV10, with Löwdin's projections of the states", "program": "our DFT code", "known_error": "In our tests on 61 crystals, our DFT code and VASP agreed within 0.05 eV on a centre and 1 point on a share nine times in ten, but another choice of orbitals often changes a share by 10 to 60% of itself, and typically moves a centre by 0.1 eV, or by 0.3 for an early metal's d and 0.7 for a metal's p."}, "notes": ["Our DFT code projects the states on free atoms' orbitals, made orthogonal by Löwdin's method, and our own script averages over energy, so counts and shares are approximate.", "A shell's centre is the mean energy of the middle 80% of its filled states, over all its element's atoms, and its marks are the means around their 10% and 90% points. Its count includes its share of the bonds, so a formally empty shell has one too.", "Energies are from the Fermi level, and states are counted down to −12 eV, or −17 for V 3d and Se 4p. A shell may have gaps between its marks, so its centre is a mean and needn't be a level. Weight in a distant band can pull a mark far out, and the centre too.", "Densities of states are of both spins, and are converged to about 5%, except beside narrow peaks and in dips. Those at the Fermi level are averaged over about 0.1 eV, so beside a steep edge they take in its tail.", "The rest of the states lies in shells that aren't named, such as most elements' outer s, or in no orbital, as between the atoms. Most metals' empty p shells aren't projected on, so their neighbours' counts and shares take in part of that weight.", "These states are calculated without spin–orbit coupling, which would split Se 4p.", "The remaining notes are on the crystal's structure and ground state.", "r²SCAN+rVV10 can give a metal moments that are too large, or that the real one lacks, and can choose the wrong order."], "caution": "The crystal's structure or ground state is in some doubt; see the notes after the results.", "values": {"filled_shells": {"Ni 3d": {"electrons_per_atom": 8.6, "centre_eV": -2.2, "lower_mark_eV": -4.1, "upper_mark_eV": -0.7}, "V 3d": {"electrons_per_atom": 3.9, "centre_eV": -2.26, "lower_mark_eV": -5.7, "upper_mark_eV": -0.6}, "Se 4p": {"electrons_per_atom": 4.5, "centre_eV": -3.18, "lower_mark_eV": -4.9, "upper_mark_eV": -1.0}}, "states_at_the_fermi_level_per_eV_per_atom": 0.12, "mean_states_per_eV_per_atom_in_ranges_from_the_fermi_level": {"−1.5 to 0 eV": 0.99, "−0.3 to 0 eV": 0.45, "0 to 0.3 eV": 0.27, "0 to 1.5 eV": 0.31}, "shares_at_the_fermi_level_percent": {"Ni 3d": 52, "Se 4p": 34, "V 3d": 11, "the rest": 3}, "states_at_the_fermi_level_per_eV_per_atom_of_its_element": {"Ni 3d": 0.22, "V 3d": 0.097, "Se 4p": 0.071}}, "structure": {"cell": {"a": 5.427, "c": 5.314}, "sites": [["Ni", "2e", 0.5, 0, 0], ["V", "1a", 0, 0, 0], ["Se", "4n", 0.2458, 0.2458, 0.2496]], "relaxed_in": "r²SCAN+rVV10", "starting_structure": "a calculated one from the Alexandria database"}, "ground_state": {"method": "r²SCAN+rVV10", "program": "our DFT code", "energy_above_hull_meV_per_atom": 105, "magnetic_order": "antiferromagnetic"}, "notes_on_the_results": {"notes": ["Within 1.5 eV of the Fermi level the density of states, per eV and atom and averaged over about 0.1 eV, is highest (1.49) at −1.15 eV. Unaveraged, it is under 0.002, as in a gap or a very light band, from about +1.12 to +1.32 eV.", "The remaining notes are on the crystal's structure and ground state.", "The ground state's bands, in r²SCAN+rVV10, touch or overlap only slightly, and that functional can close a real gap."]}, "run_times": {"this_property": ["Our DFT code, r²SCAN+rVV10 single point with density of states (14 atoms, 196 k-points, 1,008-point k-mesh for the density of states, spin-polarised): 76 s on 16 vCPUs (AMD EPYC)."]}}